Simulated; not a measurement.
{"formula": "Na2Cu(AsO4)(CO3)", "space_group": "P2_1/m", "property": "band gap", "method": {"name": "HSE06, without phonons or spin–orbit coupling", "program": "dft", "known_error": "In our tests on nine magnetic oxides of copper, HSE06's gap was always wider than the measured one, by 1.4 eV on average."}, "notes": ["Whether the gap is direct is judged in the zone of the magnetic cell, which is twice as large as the crystal's primitive cell and folds its bands.", "The remaining notes are on the crystal's structure and ground state.", "r²SCAN can choose the wrong magnetic order, or give one to a crystal that really has none."], "structure": {"cell": {"a": 5.198, "b": 6.554, "c": 8.989, "beta": 91.4}, "sites": [["Na", "4f", 0.2348, 0.0063, 0.2675], ["Cu", "2e", 0.2118, 0.25, 0.8474], ["C", "2e", 0.2797, 0.25, 0.5773], ["As", "2e", 0.7085, 0.25, 0.0751], ["O", "2e", 0.0539, 0.25, 0.6348], ["O", "2e", 0.3156, 0.25, 0.4411], ["O", "2e", 0.3817, 0.25, 0.0495], ["O", "2e", 0.4663, 0.25, 0.6762], ["O", "2e", 0.8438, 0.25, 0.9071], ["O", "4f", 0.2005, 0.5479, 0.8199]], "relaxed_in": "r²SCAN", "starting_structure": "a calculated one from the Materials Project"}, "values": {"band_gap_eV": 2.45, "gap_type": "direct", "least_direct_gap_eV": 2.45}, "ground_state": {"method": "r²SCAN", "program": "dft", "energy_above_hull_meV_per_atom": 5, "band_gap_eV": 1.35, "magnetic_order": "antiferromagnetic"}, "run_times": {"this_property": ["HSE06 single point with band energies (48 atoms, 12 k-points, bands at 7 k-points, spin-polarised): 2.1 min on 32 vCPUs (Intel Xeon)."]}}